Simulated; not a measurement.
{"formula": "Ac2PH2Cl", "space_group": "P-3m1", "property": "effective masses", "method": {"name": "r²SCAN without spin–orbit coupling or phonons, as the bare bands' conductivity masses, averaged over each edge's carriers at 300 K", "program": "The DFT code and BoltzTraP2 26.3.1", "known_error": "In our tests against HSE06 with spin–orbit coupling, r²SCAN's mean masses were 8% off for the electrons of 12 semiconductors and 13% off for the holes of nine, which were mostly too light."}, "notes": ["A carrier's mass is the harmonic mean over directions.", "The distance to the next band is the least at one k-point, among the states within 0.1 eV of the edge.", "The remaining notes are on the crystal's structure and ground state.", "The gap in r²SCAN is typically 20 to 30% too narrow, by our tests."], "structure": {"cell": {"a": 4.288, "c": 8.049}, "sites": [["Ac", "2d", "1/3", "2/3", 0.2313], ["P", "1a", 0, 0, 0], ["H", "2d", "1/3", "2/3", 0.7256], ["Cl", "1b", 0, 0, 0.5]], "relaxed_in": "r²SCAN", "starting_structure": "a calculated one from the Alexandria database"}, "values": {"electron_mass_mₑ": 0.43, "electron_masses_by_direction_mₑ": {"in the ab plane": 0.43, "along c": 0.42}, "electron_density_of_states_mass_mₑ": 0.42, "effective_density_of_conduction_states_at_300_K_per_cm3": 6.8e+18, "conduction_bottom_at": "Γ", "distance_to_the_next_conduction_band_eV": 0.88, "hole_mass_mₑ": 0.59, "hole_masses_by_direction_mₑ": {"in the ab plane": 0.4, "along c": 13}, "hole_density_of_states_mass_mₑ": 1.0, "effective_density_of_valence_states_at_300_K_per_cm3": 2.6e+19, "valence_top_at": "Γ", "distance_to_the_next_valence_band_eV": 0.27}, "ground_state": {"method": "r²SCAN", "program": "dft", "energy_above_hull_meV_per_atom": 0, "magnetic_order": "none"}, "run_times": {"this_property": ["r²SCAN single point with band energies, 4 runs (6 atoms, 81 k-points): from 5 s (bands at 54 k-points) to 14 s (bands at 235 k-points) on 4 vCPUs (Intel Xeon), summing to 40 s.", "r²SCAN single point with band energies, 2 runs (6 atoms, 81 k-points, bands at 320 k-points): 8 to 11 s each on 16 vCPUs (Intel Xeon).", "BoltzTraP2, band interpolation and Boltzmann transport (6 atoms, 4 bands, 537 irreducible k-points): 28 s on 4 vCPUs (AMD EPYC).", "Together these used 9.6 vCPU-minutes."]}}